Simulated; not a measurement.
{"formula": "Ca6Cu3N5", "space_group": "P4_2mc", "property": "band gap under pressure", "method": {"name": "r²SCAN, from cells of slightly less and more volume with the shape and atoms relaxed, at 0 K", "program": "dft", "known_error": "In our tests of r²SCAN on nine mostly stiff crystals without moments, the gap's dE/d ln V was on average 1.0 eV from the measured one and its dE/dP 7 meV per GPa, though a soft crystal's error per GPa can be many times that."}, "notes": ["The remaining notes are on the crystal's structure and ground state.", "The gap in r²SCAN is typically 20 to 30% too narrow, by our tests."], "caution": "Some of these results are doubtful; see the notes after them.", "structure": {"cell": {"a": 8.186, "c": 6.893}, "sites": [["Ca", "2a", 0, 0, 0], ["Ca", "2c", 0, 0.5, 0.0285], ["Ca", "8f", 0.2663, 0.3007, 0.7223], ["Cu", "2b", 0.5, 0.5, 0.4834], ["Cu", "4d", 0.3555, 0, 0.9435], ["N", "2c", 0, 0.5, 0.6535], ["N", "4d", 0.215, 0, 0.7359], ["N", "4e", 0.2795, 0.5, 0.9958]], "relaxed_in": "r²SCAN", "starting_structure": "a guess, made by putting other elements into another crystal's structure, and relaxing or resizing it with learned potentials"}, "values": {"gap_slope_with_pressure_meV_per_GPa": 7.6, "gap_slope_with_log_volume_eV": -0.61, "least_direct_gap_slope_with_log_volume_eV": -1.91, "hydrostatic_bulk_modulus_GPa": 80.0}, "ground_state": {"method": "r²SCAN", "program": "dft", "energy_above_hull_meV_per_atom": 12, "band_gap_eV": 1.13, "magnetic_order": "none"}, "notes_on_the_results": {"notes": ["With 2% less and more volume (steps of 0.02 in ln V), and the shape and atoms relaxed, the pressure changes by +1.66 and −1.54 GPa, which is a bulk modulus of 80.0 GPa. Each 1% of volume changes a by 0.30% and c by 0.41%.", "The r²SCAN gap changes by +11 meV when squeezed and by −14 meV when stretched, so dE/d ln V is −0.61 eV and dE/dP is 7.6 meV per GPa.", "The least direct gap changes by +37 meV when squeezed and by −39 meV when stretched, so its dE/d ln V is −1.91 eV and its dE/dP is 23.9 meV per GPa.", "A slope of under 1 eV in the volume is within the method's error, so even its sign is unsure."]}, "run_times": {"this_property": ["r²SCAN relaxation in a fixed cell, 5 runs (28 atoms, 96 k-points): from 21 s (2 steps) to 49 s (3 steps) on 16 vCPUs, summing to 2.5 min.", "r²SCAN single point with band energies, 3 runs (28 atoms, 24 k-points): from 9 s (bands at 30 k-points) to 12 s (bands at 21 k-points) on 16 vCPUs (AMD EPYC), summing to 32 s.", "Together these used 48 vCPU-minutes."]}}